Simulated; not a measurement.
{"formula": "LaCu3Au2", "space_group": "P6/mmm", "property": "Mössbauer parameters", "of": {"nucleus": "197Au"}, "method": {"name": "r²SCAN", "program": "dft", "known_error": "Those of linear gold(I) were 11 to 38% too small, and those of square-planar gold(III) up to 1.9 mm/s off, most of all where the measured one is near zero."}, "notes": ["Spin–orbit coupling is left out, which can move the gradients at and beside Au. In our tests it moved some heavy elements' by next to nothing, and Bi's in Bi₂Se₃ by over half.", "The line was fitted to shifts from −1.47 to +2.45 mm/s, so one outside that range may be further off."], "values": {"sites": {"Au": {"isomer_shift_mm_per_s": null, "quadrupole_splitting_mm_per_s": -1.94, "Vzz_1e21_V_per_m2": -18.3, "asymmetry": 0, "Vzz_axis": "along c"}}}, "structure": {"cell": {"a": 5.372, "c": 4.297}, "sites": [["La", "1a", 0, 0, 0], ["Cu", "3g", 0.5, 0, 0.5], ["Au", "2c", "1/3", "2/3", 0]], "relaxed_in": "r²SCAN", "starting_structure": "a calculated one from the Alexandria database"}, "ground_state": {"method": "r²SCAN", "program": "dft", "energy_above_hull_meV_per_atom": 84, "magnetic_order": "none"}, "notes_on_the_results": {"notes": ["The parameters are for atoms at rest. Velocities are for the γ ray of 77.3 keV. The splitting has the sign of eQVzz, for the ground level's tabulated quadrupole moment Q of +547 mb (Stone, IAEA, INDC(NDS)-0833, 2021).", "At Au the isomer shift comes out as +4.44 mm/s.", "By Löwdin's projections in the DFT code, Au's d orbitals hold 9.64 electrons, and dxy + dx²−y² − (dxz + dyz)/2 − dz² is 0.00, with z along the axis of Vzz. These counts move charge from anions to cations, so they compare only between sites with like neighbours, and to about 0.03 electron. A positive imbalance makes Vzz more positive, but uneven p orbitals, which aren't counted, often outweigh it.", "The isomer shift is against a source in Pt, from the density at the nucleus by a straight line that is fitted to the measured shifts of 12 sites. It misses those by nearly a fifth of their range, so the shift isn't given as a value."]}, "run_times": {"this_property": ["r²SCAN single point with electric field gradients (6 atoms, 4,275 k-points): 4.8 min on 4 vCPUs (Intel Xeon).", "r²SCAN single point with electric field gradients on a coarser k-mesh as a check (6 atoms, 2,160 k-points): 24 s on 4 vCPUs (Intel Xeon).", "r²SCAN single point (6 atoms, 972 k-points): 23 s on 4 vCPUs (AMD EPYC).", "Together these used 22 vCPU-minutes."]}}